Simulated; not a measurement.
{"formula": "ZnInTiF6", "space_group": "C2/c", "property": "band gap and magnetic moments under pressure", "method": {"name": "r²SCAN+U (U = 1.4 eV on Ti), from cells of slightly less and more volume with the shape and atoms relaxed, at 0 K", "program": "dft", "known_error": "In our tests of r²SCAN on nine mostly stiff crystals without moments, the gap's dE/d ln V was on average 1.0 eV from the measured one and its dE/dP 7 meV per GPa, though a soft crystal's error per GPa can be many times that, and those tests say nothing of a magnet's slopes."}, "notes": ["The remaining notes are on the crystal's structure and ground state.", "In our tests on five chlorides and bromides, the gap in r²SCAN with a U was up to 1.5 eV too narrow. We have tested no fluoride, whose gap may be several eV too narrow.", "r²SCAN+U can choose the wrong magnetic order, or give one to a crystal that really has none.", "A U can give moments to a compound with one d electron that really has none, as it does the metal SrVO₃, and VO₂, whose ions really pair.", "With a U, an order of the d orbitals can distort a crystal far more than it really does."], "caution": "Some of these results are doubtful; see the notes after them.", "structure": {"cell": {"a": 5.43, "b": 9.421, "c": 11.662, "beta": 90.11}, "sites": [["Zn", "4e", 0, 0.3299, 0.25], ["In", "4a", 0, 0, 0], ["Ti", "4e", 0, 0.6647, 0.25], ["F", "8f", 0.1206, 0.4985, 0.6591], ["F", "8f", 0.1806, 0.1927, 0.6584], ["F", "8f", 0.1924, 0.1884, 0.156]], "relaxed_in": "r²SCAN+U (U = 1.4 eV on Ti)", "starting_structure": "a calculated one from the Alexandria database"}, "values": {"gap_slope_with_pressure_meV_per_GPa": -8.7, "gap_slope_with_log_volume_eV": 0.28, "least_direct_gap_slope_with_log_volume_eV": 0.26, "log_moment_slope_with_log_volume": -0.01, "hydrostatic_bulk_modulus_GPa": 32.2}, "ground_state": {"method": "r²SCAN+U", "program": "dft", "energy_above_hull_meV_per_atom": 56, "band_gap_eV": 2.05, "magnetic_order": "ferromagnetic", "kind_of_order_is_decided_in_this_method": false}, "notes_on_the_results": {"notes": ["With 2% less and more volume (steps of 0.02 in ln V), and the shape and atoms relaxed, in the same magnetic order, the pressure changes by +0.67 and −0.62 GPa, which is a bulk modulus of 32.2 GPa. Each 1% of volume changes a by 0.12%, b by 0.09% and c by 0.79%, and the angles too.", "The r²SCAN+U gap changes by −6 meV when squeezed and by +5 meV when stretched, so dE/d ln V is 0.28 eV and dE/dP is −8.7 meV per GPa.", "The least direct gap changes by −6 meV when squeezed and by +5 meV when stretched, so its dE/d ln V is 0.26 eV and its dE/dP is −8.0 meV per GPa.", "The integral of the spin density's size, which is 0.12 μB per atom, changes by +0.02% when squeezed and by −0.02% when stretched, so d ln m/d ln V is −0.01. The net moment doesn't change.", "Its elastic constants didn't settle whether the structure is mechanically stable, and these results are for it with its symmetry kept.", "A slope of under 1 eV in the volume is within the method's error, so even its sign is unsure.", "The remaining notes are on the crystal's structure and ground state.", "The crystal's relaxation began in space group P-31c with 18 atoms in the primitive cell, and didn't keep that symmetry.", "The magnetic order is undecided, since the lowest states are too close to rank with confidence."]}, "run_times": {"this_property": ["r²SCAN+U relaxation in a fixed cell, 7 runs (18 atoms, 147 k-points, spin-polarised): from 20 s (1 step) to 78 s (6 steps) on 16 vCPUs (AMD EPYC), summing to 6.0 min.", "r²SCAN+U single point with band energies, 3 runs (18 atoms, 147 k-points, bands at 64 k-points, spin-polarised): 24 to 26 s each on 16 vCPUs (AMD EPYC), summing to 75 s.", "Together these used 1.9 vCPU-hours."]}}